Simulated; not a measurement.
{"formula": "Ag2MnCr2Se6", "space_group": "C2/m", "property": "electric field gradients and quadrupole couplings", "method": {"name": "r²SCAN", "program": "dft", "known_error": "In our tests on 74 crystals, none a known magnet or with a U, 83 quadrupole couplings lay typically 10% from the measured ones, but small ones can be far off, and in four salts with nearly degenerate d orbitals Fe's Mössbauer splittings were mostly 1.6 to 3 times too large."}, "notes": ["The gradients are for atoms at rest. Vzz is the tensor's principal value of largest size. A coupling is the size of eQVzz/h, for the isotope's tabulated quadrupole moment Q (Stone, IAEA, INDC(NDS)-0833, 2021). A site's number counts its element's sites in the structure's order.", "The gradients are those of the magnetic state, whose order, uneven filling of the orbitals or slight distortion can give a site a gradient or an asymmetry that the structure's symmetry forbids. Where it makes a site's atoms differ, the largest is given. An NQR line leaves out the hyperfine field of that order, which would split it.", "The remaining notes are on the crystal's structure and ground state.", "r²SCAN can choose the wrong magnetic order, or give one to a crystal that really has none."], "caution": "Some of these results are doubtful; see the notes after them.", "values": {"sites": {"Ag": {"Vzz_1e21_V_per_m2": -7.18, "asymmetry": 0.47}, "Mn": {"Vzz_1e21_V_per_m2": -0.99, "asymmetry": 0.91, "Vzz_axis": "towards a neighbouring Se", "isotope": "55Mn", "quadrupole_coupling_size_MHz": 7.89, "highest_NQR_line_MHz": 2.12}, "Cr": {"Vzz_1e21_V_per_m2": 2.0, "asymmetry": 0.32, "isotope": "53Cr", "quadrupole_coupling_size_MHz": 7.27, "highest_NQR_line_MHz": 3.7}, "Se1": {"Vzz_1e21_V_per_m2": -5.06, "asymmetry": 0.81}, "Se2": {"Vzz_1e21_V_per_m2": -8.73, "asymmetry": 0.87}}}, "structure": {"cell": {"a": 6.359, "b": 11.011, "c": 6.921, "beta": 77.66}, "sites": [["Ag", "4g", 0, 0.1407, 0], ["Mn", "2c", 0, 0, 0.5], ["Cr", "4h", 0, 0.3322, 0.5], ["Se", "4i", 0.2812, 0, 0.7033], ["Se", "8j", 0.2113, 0.1667, 0.2934]], "relaxed_in": "r²SCAN", "starting_structure": "a calculated one from the Alexandria database"}, "ground_state": {"method": "r²SCAN", "program": "dft", "energy_above_hull_meV_per_atom": 31, "magnetic_order": "antiferromagnetic"}, "notes_on_the_results": {"notes": ["By Löwdin's projections, Mn's d orbitals hold 5.39 electrons, and dxy + dx²−y² − (dxz + dyz)/2 − dz² is +0.01, with z along the axis of Vzz. These counts move charge from anions to cations, so they compare only between sites with like neighbours, and to about 0.03 electron. A positive imbalance makes Vzz more positive, but uneven p orbitals, which aren't counted, often outweigh it.", "Where the asymmetry is near 1, Vzz's sign and axis say little.", "The remaining notes are on the crystal's structure and ground state.", "The crystal's relaxation moved far from the starting structure.", "Calculated moments can open a gap as narrow as this crystal's in one that is really a metal, as r²SCAN's do in TaSe₂, though a real gap may also be wider."]}, "run_times": {"this_property": ["r²SCAN single point with electric field gradients (22 atoms, 189 k-points, spin-polarised): 83 s on 16 vCPUs (AMD EPYC).", "r²SCAN single point (22 atoms, 189 k-points, spin-polarised): 2.1 min on 16 vCPUs (AMD EPYC).", "Together these used 57 vCPU-minutes."]}}